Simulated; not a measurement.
{"formula": "Cs3TbF6", "space_group": "Fm-3m", "property": "effective masses", "method": {"name": "r²SCAN without spin–orbit coupling or phonons, as the bare bands' conductivity masses, averaged over each edge's carriers at 300 K", "program": "Our DFT code and BoltzTraP2 26.3.1", "known_error": "We have no test with 4f electrons in the core, and in our tests against HSE06 with spin–orbit coupling, r²SCAN's mean masses were 8% off for the electrons of 12 semiconductors and 13% off for the holes of nine, which were mostly too light."}, "notes": ["The distance to the next band is the least at one k-point, among the states within 0.1 eV of the edge.", "Real 4f levels, which are left out, can lie within the gap, and then take the place of a band edge.", "The remaining notes are on the crystal's structure and ground state.", "A real form can lie above another if it is made at high pressure or temperature. DFT can also misrank two forms, as r²SCAN puts rutile above anatase, and hcp Co above bcc.", "Tb is calculated as trivalent, with its 4f electrons held in the core, so their moment and levels are left out. Its PAW file is pslibrary's, regenerated with an added f projector that was set by agreement with VASP.", "The gap in r²SCAN is usually too narrow, but the 4f levels that are left out, above all Pr's and Tb's, can really lie inside a wide gap, and make the real one narrower still."], "structure": {"cell": {"a": 9.96}, "sites": [["Cs", "4a", 0, 0, 0], ["Cs", "8c", 0.25, 0.25, 0.25], ["Tb", "4b", 0.5, 0.5, 0.5], ["F", "24e", 0.2812, 0, 0]], "relaxed_in": "r²SCAN", "starting_structure": "a calculated one from the Materials Project"}, "values": {"electron_mass_mₑ": 0.49, "electron_density_of_states_mass_mₑ": 0.48, "effective_density_of_conduction_states_at_300_K_per_cm3": 8.4e+18, "conduction_bottom_at": "Γ", "distance_to_the_next_conduction_band_eV": 1.25, "hole_mass_mₑ": 1.4, "hole_density_of_states_mass_mₑ": 20, "effective_density_of_valence_states_at_300_K_per_cm3": 2.3e+21, "valence_top_at": "X", "distance_to_the_next_valence_band_eV": 0.0}, "ground_state": {"method": "r²SCAN", "program": "our DFT code", "energy_above_hull_meV_per_atom": 38, "magnetic_order_without_4f_moments": "none"}, "notes_on_the_results": {"notes": ["The remaining notes are on the crystal's structure and ground state.", "The crystal lies 38 meV per atom above another structure of this formula, one from OQMD in space group P2_1/c."]}, "run_times": {"this_property": ["Our DFT code, r²SCAN single point with band energies, 2 runs (10 atoms, 4×4×4 k-mesh): 5 s (bands at 1 k-point) and 7 s (bands at 16 k-points) on 4 vCPUs (AMD EPYC).", "Our DFT code, r²SCAN single point with band energies, 5 runs (10 atoms, 4×4×4 k-mesh): from 8 s (bands at 96 k-points) to 16 s (bands at 320 k-points) on 16 vCPUs (AMD EPYC), summing to 53 s.", "BoltzTraP2, band interpolation and Boltzmann transport (10 atoms, 7 bands, 574 irreducible k-points): 16 s on 4 vCPUs (Intel Xeon).", "Together these used 16 vCPU-minutes."]}}